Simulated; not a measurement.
{"formula": "Na3LiBi2O6", "space_group": "C2/m", "property": "relaxed structure and formation energy", "method": {"name": "r²SCAN", "program": "dft", "known_error": "On oxides and halides in our tests, it missed measured formation enthalpies by 0.07 eV per atom and volumes by 1% on average. Its competing phases and elements may have used any of our builds. Put on one zero, their energies agreed within 0.13 meV per atom in nine of ten, but about one magnetic run in fifty ended in another state."}, "notes": ["A learned potential took the relaxation's first steps, and DFT finished it. No distortion of lower symmetry was looked for, except any that an order of spins or orbitals brings, so the crystal may be unstable against one.", "The values with spin–orbit coupling rest on a further run, with no atom moved and the spins started along c. All the others leave it out. In our tests on four compounds of Pb, formation energies lay 0.12 eV per atom below measured enthalpies on average without the coupling, and 0.03 below with it.", "The hull is built from a list of measured and predicted phases of these elements, in the same method. Most of those were relaxed by a learned potential and then loosely by DFT, which in a few left the potential's cell as it was.", "Without spin–orbit coupling, which lowers free atoms of Tl, Pb, Bi and Po, the cohesive energy is too high.", "A label such as Na1 counts that element's sites, in the structure's order.", "The formation energy is relative to bcc Na, bcc Li, rhombohedral Bi and O₂ molecules.", "Our list of phases has no other structure of this formula, so none was compared.", "Its gap is called direct or indirect in the zone of the magnetic cell, which is twice as large as the crystal's primitive cell and folds its bands.", "r²SCAN can choose the wrong magnetic order, or give one to a crystal that really has none."], "caution": "Some of these results are doubtful; see the notes after them.", "structure": {"cell": {"a": 5.803, "b": 9.998, "c": 5.808, "beta": 109.22}, "sites": [["Na", "2a", 0, 0, 0], ["Na", "4g", 0, 0.3427, 0], ["Li", "2d", 0, 0.5, 0.5], ["Bi", "4h", 0, 0.1665, 0.5], ["O", "4i", 0.2339, 0, 0.7257], ["O", "8j", 0.2462, 0.3258, 0.7201]], "relaxed_in": "r²SCAN", "before_relaxation": {"source": "a calculated one from the Alexandria database", "space_group": "C2/m", "cell": {"a": 5.865, "b": 10.142, "c": 5.914, "beta": 109.23}, "sites": [["Na", "2a", 0, 0, 0], ["Na", "4g", 0, 0.3424, 0], ["Li", "2d", 0, 0.5, 0.5], ["Bi", "4h", 0, 0.1671, 0.5], ["O", "4i", 0.2279, 0, 0.7212], ["O", "8j", 0.2466, 0.3267, 0.72]]}}, "values": {"formation_energy_eV_per_atom": -1.461, "energy_above_hull_meV_per_atom": 92, "cohesive_energy_eV_per_atom": 3.66, "band_gap_eV": 0.2, "gap_is_direct": false, "least_direct_gap_eV": 0.23, "density_g_per_cm3": 6.16, "volume_Å3_per_atom": 13.26, "magnetic_order": "antiferromagnetic", "kind_of_order_is_decided_in_this_method": true, "net_moment_μB_per_formula_unit": 0.0, "formation_energy_with_spin_orbit_eV_per_atom": -1.382, "band_gap_with_spin_orbit_eV": 0.2, "dimensions_of_bonding": 3, "is_polar": false, "nearest_neighbours_Å": {"Bi–O": 2.24, "Li–O": 2.33, "Na–O": 2.4}, "neighbours": {"Na1": "6 O (2 at 2.41 and 4 at 2.50 Å) [NaO₆ octahedron, angles 85 to 95°]", "Na2": "6 O (2 at 2.40, 2 at 2.46 and 2 at 2.50 Å) [NaO₆ octahedron, angles 83 to 98°]", "Li": "6 O (2 at 2.33 and 4 at 2.35 Å) [LiO₆ octahedron, angles 84 to 96°]", "Bi": "6 O (2 at 2.24, 2 at 2.25 and 2 at 2.27 Å) [BiO₆ octahedron, angles 83 to 94°]", "O1": "2 Bi at 2.27 Å, 1 Li at 2.33 Å and 3 Na (2 at 2.40 and 1 at 2.41 Å)", "O2": "2 Bi at 2.24 and 2.25 Å, 1 Li at 2.35 Å and 3 Na (1 at 2.46 and 2 at 2.50 Å)"}, "shortest_distances_of_other_pairs_Å": {"Na–Na": 3.15, "Na–Li": 3.3, "Bi–Bi": 3.33, "Li–Bi": 3.33, "Na–Bi": 3.35}, "lowest_mixture_of_other_formulas": [{"formula": "Na2BiO3", "space_group": "C2", "share_of_atoms": 0.75, "formation_energy_eV_per_atom": -1.52, "structure_is_from": "our own calculations"}, {"formula": "Li3BiO4", "space_group": "P4_2/mnm", "share_of_atoms": 0.167, "formation_energy_eV_per_atom": -1.675, "structure_is_from": "the Materials Project"}, {"formula": "LiBiO2", "space_group": "C2/c", "share_of_atoms": 0.083, "formation_energy_eV_per_atom": -1.602, "structure_is_from": "the Materials Project"}], "energy_above_that_mixture_meV_per_atom": 92}, "notes_on_the_results": {"notes": ["Through its 6 O, each Na shares edges with 6 Na, 2 Li and 4 Bi, and corners with 2 Li and 4 Bi. Through its 6 O, Li shares edges with 6 Na and 6 Bi, and corners with 6 Na. Through its 6 O, Bi shares edges with 6 Na, 3 Li and 3 Bi, and corners with 6 Na.", "Spin–orbit coupling changes the gap by at most a third, and on average narrows the direct gaps by under a third of the least one, so the bands are taken not to be inverted by it.", "In r²SCAN, a gap as narrow as this crystal's is often half the real one, or less.", "By the formula's charges, its Bi has a partly filled s shell, so in the real crystal those ions may split into two valences, and have no moments. In our tests the lowest forms of BaBiO₃, SrBiO₃ and BiO₂ had two Bi sites and no moments."]}, "run_times": {"relaxation_and_ground_state": ["The learned potential PET-MAD, first guess at the structure, which DFT may not use (12 atoms): 14 s on 4 vCPUs (AMD EPYC).", "r²SCAN single point, 12 runs (12 atoms): from 7 s (5×5×5 k-mesh, light settings) to 40 s (5×5×5 k-mesh, spin-polarised, light settings) on 4 vCPUs (Intel Xeon), summing to 3.6 min.", "r²SCAN single point, 23 runs: from 6 s (24 atoms, 75 k-points, spin-polarised, light settings) to 43 s (24 atoms, 320 k-points, spin-polarised) on 16 vCPUs, summing to 5.9 min.", "r²SCAN relaxation, 3 runs (6 steps): from 24 s (12 atoms, 294 k-points) to 40 s (12 atoms, 252 k-points, spin-polarised) on 16 vCPUs (Intel Xeon), summing to 96 s.", "r²SCAN single point with band energies, 4 runs (24 atoms, spin-polarised): from 17 s (40 k-points, bands at 12 k-points) to 89 s (320 k-points, bands at 67 k-points) on 16 vCPUs (Intel Xeon), summing to 4.0 min.", "r²SCAN+SOC single point with band energies, 2 runs (24 atoms, 40 k-points): 42 s (with a search for the band edges over many further k-points) and 54 s (bands at 12 k-points) on 16 vCPUs (Intel Xeon).", "Together these used 3.8 vCPU-hours."]}}